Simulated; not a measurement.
{"material": "amorphous Nd₀.₆Sc₀.₄O₁.₅ on 4H-SiC", "family": "amorphous insulators on GaN and silicon carbide", "design": {"channel": "4H-SiC", "host": "Nd", "guest": "Sc", "share": 0.4, "nitrogen": 0}, "what": "one periodic stack of amorphous Nd₀.₆Sc₀.₄O₁.₅ and 4H-SiC(0001), with two interfaces", "formula": "Nd23Sc15C120H24O69Si120", "method": "Quenched from the melt with the learned potential PET-MAD, and partly relaxed in r²SCAN (our DFT code) with the channel's inner planes held. The barriers use this stack's line-up, HSE06 edges for the channel, and dielectric-dependent PBE0 edges for the vibrating glass. The channel is two mirrored halves, whose backs are capped with hydrogen and face each other across a gap.", "check_against_measurements": {"summary": "Barriers for holes were compared with 18 photoemission values from three groups, mostly of simple oxides on GaN. A change of insulator within one group's values was 0.63 eV off, against 1.03 eV for predicting no change, but among the metal oxides alone it was hardly better than predicting no change. Barriers for electrons failed the same check (1.6 eV off, no better than no change), and oxynitrides, the interface's own dipole and the other properties are unchecked.", "properties": {"barrier for holes": {"bar": "missed, with an error in a change of 0.63 eV, where 0.5 was allowed and predicting no change gives 1.03", "least_change_taken_as_resolved": "0.65 eV"}}, "failed": {"barrier for electrons": "an error in a change of 1.63 eV, against a bar of 0.50 and 1.60 for predicting no change"}}, "known_limit": "Against 12 measured cases on GaN and SiC, ten of this method's conduction edges were within about 0.8 eV, as often high as low. MgO's was about 3 eV too low, and that of an oxide of Al and Ti 1.5 eV too high. So a change in the barrier for electrons between insulators was no better than predicting none. Where our DFT code holds a lanthanide's 4f shell in the core, it uses pslibrary's PAW files with an added f projector. That projector was set by agreement with VASP, so a repeat in VASP isn't wholly independent.", "caveats": ["The learned potential treated Nd as La. DFT has Nd with its 4f shell in the core, so the edges leave out any 4f levels.", "By our own rule, a cell is partly crystallised if its cations' strongest Bragg peak is over half a perfect crystal's. Glassy ones have 0.15 to 0.4 of it, and some lie between.", "The hybrid's gaps of these glasses can miss those of real films by about 2 eV either way. Silica's is 9.9 eV against a measured 8.9 (Afanas'ev and Stesmans, 2000), and MgO's barriers on GaN are 2.3 eV for holes and 0.1 for electrons, against a measured 1.2 and 2.8 (Supardan and colleagues, 2019)."], "quench_ps": 13.8, "partly_crystallised": false, "strongest_bragg_peak_of_the_cations": 0.284, "barriers_ev": {"electrons": -0.0, "holes": 2.173}, "r2scan_gap_at_one_k_point_ev": 1.195, "largest_force_left_ev_angstrom": 0.299, "structure_from_learned_potential": {"lattice_angstrom": [[9.228, 5.328, 0.0], [-9.228, 5.328, 0.0], [0.0, 0.0, 47.163]], "sites_fractional": [["Si", 0.002, 0.5035, 0.5808], ["Si", 0.1726, 0.8381, 0.5819], ["Si", 0.0121, 0.0074, 0.5817], ["Si", 0.1741, 0.3382, 0.5828], ["Si", 0.3341, 0.6692, 0.5806], ["Si", 0.3397, 0.1687, 0.5826], ["Si", 0.506, 0.5021, 0.5821], ["Si", 0.6622, 0.8283, 0.5802], ["Si", 0.5047, 0.9987, 0.5801], ["Si", 0.6716, 0.3311, 0.5825], ["Si", 0.8393, 0.6782, 0.5806], ["Si", 0.8347, 0.1614, 0.5818], ["C", 0.168, 0.669, 0.5676], ["C", 0.338, 0.003, 0.5681], ["C", 0.1747, 0.173, 0.5684], ["C", 0.3381, 0.5028, 0.5686], ["C", 0.4997, 0.832, 0.5666], ["C", 0.5053, 0.3344, 0.5691], ["C", 0.6683, 0.6662, 0.5671], ["C", 0.8371, 0.997, 0.5686], ["C", 0.6718, 0.1671, 0.5678], ["C", 0.8347, 0.5036, 0.5688], ["C", 0.008, 0.84, 0.5678], ["C", 0.003, 0.3338, 0.5694], ["Si", 0.1668, 0.6673, 0.5277], ["Si", 0.3337, 0.0006, 0.528], ["Si", 0.1682, 0.1679, 0.5281], ["Si", 0.3341, 0.5003, 0.5281], ["Si", 0.4996, 0.8328, 0.5272], ["Si", 0.5009, 0.3334, 0.5284], ["Si", 0.6665, 0.6661, 0.5275], ["Si", 0.8341, 0.9994, 0.5281], ["Si", 0.6677, 0.1671, 0.5278], ["Si", 0.8331, 0.5004, 0.5282], ["Si", 0.0015, 0.8347, 0.5278], ["Si", 0.0006, 0.3332, 0.5284], ["C", 0.1667, 0.5, 0.5144], ["C", 0.3333, 0.8333, 0.5144], ["C", 0.1667, 1.0, 0.5144], ["C", 0.3333, 0.3333, 0.5144], ["C", 0.5, 0.6667, 0.5144], ["C", 0.5, 0.1667, 0.5144], ["C", 0.6667, 0.5, 0.5144], ["C", 0.8333, 0.8333, 0.5144], ["C", 0.6667, 1.0, 0.5144], ["C", 0.8333, 0.3333, 0.5144], ["C", 0.0, 0.6667, 0.5144], ["C", 0.0, 0.1667, 0.5144], ["Si", 0.1667, 0.5, 0.4743], ["Si", 0.3333, 0.8333, 0.4743], ["Si", 0.1667, 1.0, 0.4743], ["Si", 0.3333, 0.3333, 0.4743], ["Si", 0.5, 0.6667, 0.4743], ["Si", 0.5, 0.1667, 0.4743], ["Si", 0.6667, 0.5, 0.4743], ["Si", 0.8333, 0.8333, 0.4743], ["Si", 0.6667, 1.0, 0.4743], ["Si", 0.8333, 0.3333, 0.4743], ["Si", 0.0, 0.6667, 0.4743], ["Si", 0.0, 0.1667, 0.4743], ["C", 0.1667, 0.6667, 0.4609], ["C", 0.3333, 0.0, 0.4609], ["C", 0.1667, 0.1667, 0.4609], ["C", 0.3333, 0.5, 0.4609], ["C", 0.5, 0.8333, 0.4609], ["C", 0.5, 0.3333, 0.4609], ["C", 0.6667, 0.6667, 0.4609], ["C", 0.8333, 0.0, 0.4609], ["C", 0.6667, 0.1667, 0.4609], ["C", 0.8333, 0.5, 0.4609], ["C", 0.0, 0.8333, 0.4609], ["C", 0.0, 0.3333, 0.4609], ["Si", 0.1667, 0.6667, 0.4209], ["Si", 0.3333, 0.0, 0.4209], ["Si", 0.1667, 0.1667, 0.4209], ["Si", 0.3333, 0.5, 0.4209], ["Si", 0.5, 0.8333, 0.4209], ["Si", 0.5, 0.3333, 0.4209], ["Si", 0.6667, 0.6667, 0.4209], ["Si", 0.8333, 0.0, 0.4209], ["Si", 0.6667, 0.1667, 0.4209], ["Si", 0.8333, 0.5, 0.4209], ["Si", 0.0, 0.8333, 0.4209], ["Si", 0.0, 0.3333, 0.4209], ["C", 1.0, 0.5, 0.4077], ["C", 0.1667, 0.8333, 0.4077], ["C", 0.0, 0.0, 0.4077], ["C", 0.1667, 0.3333, 0.4077], ["C", 0.3333, 0.6667, 0.4077], ["C", 0.3333, 0.1667, 0.4077], ["C", 0.5, 0.5, 0.4077], ["C", 0.6667, 0.8333, 0.4077], ["C", 0.5, 1.0, 0.4077], ["C", 0.6667, 0.3333, 0.4077], ["C", 0.8333, 0.6667, 0.4077], ["C", 0.8333, 0.1667, 0.4077], ["Si", 1.0, 0.5, 0.3675], ["Si", 0.1667, 0.8333, 0.3675], ["Si", 0.0, 0.0, 0.3675], ["Si", 0.1667, 0.3333, 0.3675], ["Si", 0.3333, 0.6667, 0.3675], ["Si", 0.3333, 0.1667, 0.3675], ["Si", 0.5, 0.5, 0.3675], ["Si", 0.6667, 0.8333, 0.3675], ["Si", 0.5, 1.0, 0.3675], ["Si", 0.6667, 0.3333, 0.3675], ["Si", 0.8333, 0.6667, 0.3675], ["Si", 0.8333, 0.1667, 0.3675], ["C", 0.1667, 0.6667, 0.3541], ["C", 0.3333, 0.0, 0.3541], ["C", 0.1667, 0.1667, 0.3541], ["C", 0.3333, 0.5, 0.3541], ["C", 0.5, 0.8333, 0.3541], ["C", 0.5, 0.3333, 0.3541], ["C", 0.6667, 0.6667, 0.3541], ["C", 0.8333, 0.0, 0.3541], ["C", 0.6667, 0.1667, 0.3541], ["C", 0.8333, 0.5, 0.3541], ["C", 0.0, 0.8333, 0.3541], ["C", 0.0, 0.3333, 0.3541], ["H", 0.1667, 0.6667, 0.3315], ["H", 0.3333, 0.0, 0.3315], ["H", 0.1667, 0.1667, 0.3315], ["H", 0.3333, 0.5, 0.3315], ["H", 0.5, 0.8333, 0.3315], ["H", 0.5, 0.3333, 0.3315], ["H", 0.6667, 0.6667, 0.3315], ["H", 0.8333, 0.0, 0.3315], ["H", 0.6667, 0.1667, 0.3315], ["H", 0.8333, 0.5, 0.3315], ["H", 0.0, 0.8333, 0.3315], ["H", 0.0, 0.3333, 0.3315], ["Si", 0.9984, 0.5021, 0.9994], ["Si", 0.1647, 0.835, 0.999], ["Si", 0.9997, 0.0019, 0.9993], ["Si", 0.162, 0.3325, 0.9991], ["Si", 0.3309, 0.6694, 0.0008], ["Si", 0.3326, 0.1707, 0.9991], ["Si", 0.4981, 0.5017, 0.0017], ["Si", 0.6646, 0.8327, 0.9996], ["Si", 0.498, 0.0006, 0.0001], ["Si", 0.6641, 0.3359, 0.9994], ["Si", 0.8295, 0.6662, 0.9991], ["Si", 0.8292, 0.1662, 0.0005], ["C", 0.1642, 0.6686, 0.0137], ["C", 0.3315, 0.002, 0.0127], ["C", 0.1663, 0.1689, 0.0132], ["C", 0.3295, 0.5001, 0.0132], ["C", 0.499, 0.8348, 0.0137], ["C", 0.4988, 0.3344, 0.0136], ["C", 0.6656, 0.6679, 0.0137], ["C", 0.8314, 0.0001, 0.0132], ["C", 0.6638, 0.1687, 0.0134], ["C", 0.831, 0.5002, 0.013], ["C", 0.9974, 0.8333, 0.0128], ["C", 0.9969, 0.3338, 0.0132], ["Si", 0.166, 0.6672, 0.0533], ["Si", 0.3327, 0.0002, 0.0529], ["Si", 0.1666, 0.167, 0.053], ["Si", 0.3329, 0.4997, 0.0533], ["Si", 0.5, 0.8338, 0.0533], ["Si", 0.4999, 0.3337, 0.0535], ["Si", 0.6665, 0.6667, 0.0535], ["Si", 0.8331, 0.9999, 0.0531], ["Si", 0.6662, 0.1672, 0.0533], ["Si", 0.833, 0.5, 0.053], ["Si", 0.9996, 0.8332, 0.0529], ["Si", 0.9995, 0.3334, 0.0531], ["C", 0.1667, 0.5, 0.0666], ["C", 0.3333, 0.8333, 0.0666], ["C", 0.1667, 1.0, 0.0666], ["C", 0.3333, 0.3333, 0.0666], ["C", 0.5, 0.6667, 0.0666], ["C", 0.5, 0.1667, 0.0666], ["C", 0.6667, 0.5, 0.0666], ["C", 0.8333, 0.8333, 0.0666], ["C", 0.6667, 1.0, 0.0666], ["C", 0.8333, 0.3333, 0.0666], ["C", 0.0, 0.6667, 0.0666], ["C", 0.0, 0.1667, 0.0666], ["Si", 0.1667, 0.5, 0.1068], ["Si", 0.3333, 0.8333, 0.1068], ["Si", 0.1667, 1.0, 0.1068], ["Si", 0.3333, 0.3333, 0.1068], ["Si", 0.5, 0.6667, 0.1068], ["Si", 0.5, 0.1667, 0.1068], ["Si", 0.6667, 0.5, 0.1068], ["Si", 0.8333, 0.8333, 0.1068], ["Si", 0.6667, 1.0, 0.1068], ["Si", 0.8333, 0.3333, 0.1068], ["Si", 0.0, 0.6667, 0.1068], ["Si", 0.0, 0.1667, 0.1068], ["C", 0.1667, 0.6667, 0.1201], ["C", 0.3333, 0.0, 0.1201], ["C", 0.1667, 0.1667, 0.1201], ["C", 0.3333, 0.5, 0.1201], ["C", 0.5, 0.8333, 0.1201], ["C", 0.5, 0.3333, 0.1201], ["C", 0.6667, 0.6667, 0.1201], ["C", 0.8333, 0.0, 0.1201], ["C", 0.6667, 0.1667, 0.1201], ["C", 0.8333, 0.5, 0.1201], ["C", 0.0, 0.8333, 0.1201], ["C", 0.0, 0.3333, 0.1201], ["Si", 0.1667, 0.6667, 0.1602], ["Si", 0.3333, 0.0, 0.1602], ["Si", 0.1667, 0.1667, 0.1602], ["Si", 0.3333, 0.5, 0.1602], ["Si", 0.5, 0.8333, 0.1602], ["Si", 0.5, 0.3333, 0.1602], ["Si", 0.6667, 0.6667, 0.1602], ["Si", 0.8333, 0.0, 0.1602], ["Si", 0.6667, 0.1667, 0.1602], ["Si", 0.8333, 0.5, 0.1602], ["Si", 0.0, 0.8333, 0.1602], ["Si", 0.0, 0.3333, 0.1602], ["C", 1.0, 0.5, 0.1734], ["C", 0.1667, 0.8333, 0.1734], ["C", 0.0, 0.0, 0.1734], ["C", 0.1667, 0.3333, 0.1734], ["C", 0.3333, 0.6667, 0.1734], ["C", 0.3333, 0.1667, 0.1734], ["C", 0.5, 0.5, 0.1734], ["C", 0.6667, 0.8333, 0.1734], ["C", 0.5, 1.0, 0.1734], ["C", 0.6667, 0.3333, 0.1734], ["C", 0.8333, 0.6667, 0.1734], ["C", 0.8333, 0.1667, 0.1734], ["Si", 1.0, 0.5, 0.2135], ["Si", 0.1667, 0.8333, 0.2135], ["Si", 0.0, 0.0, 0.2135], ["Si", 0.1667, 0.3333, 0.2135], ["Si", 0.3333, 0.6667, 0.2135], ["Si", 0.3333, 0.1667, 0.2135], ["Si", 0.5, 0.5, 0.2135], ["Si", 0.6667, 0.8333, 0.2135], ["Si", 0.5, 1.0, 0.2135], ["Si", 0.6667, 0.3333, 0.2135], ["Si", 0.8333, 0.6667, 0.2135], ["Si", 0.8333, 0.1667, 0.2135], ["C", 0.1667, 0.6667, 0.2269], ["C", 0.3333, 0.0, 0.2269], ["C", 0.1667, 0.1667, 0.2269], ["C", 0.3333, 0.5, 0.2269], ["C", 0.5, 0.8333, 0.2269], ["C", 0.5, 0.3333, 0.2269], ["C", 0.6667, 0.6667, 0.2269], ["C", 0.8333, 0.0, 0.2269], ["C", 0.6667, 0.1667, 0.2269], ["C", 0.8333, 0.5, 0.2269], ["C", 0.0, 0.8333, 0.2269], ["C", 0.0, 0.3333, 0.2269], ["H", 0.1667, 0.6667, 0.2496], ["H", 0.3333, 0.0, 0.2496], ["H", 0.1667, 0.1667, 0.2496], ["H", 0.3333, 0.5, 0.2496], ["H", 0.5, 0.8333, 0.2496], ["H", 0.5, 0.3333, 0.2496], ["H", 0.6667, 0.6667, 0.2496], ["H", 0.8333, 0.0, 0.2496], ["H", 0.6667, 0.1667, 0.2496], ["H", 0.8333, 0.5, 0.2496], ["H", 0.0, 0.8333, 0.2496], ["H", 0.0, 0.3333, 0.2496], ["O", 0.9166, 0.8737, 0.7837], ["Sc", 0.1618, 0.6754, 0.6396], ["O", 0.6577, 0.8219, 0.9655], ["O", 0.5095, 0.0378, 0.9115], ["O", 0.5278, 0.8701, 0.7245], ["O", 0.8054, 0.5719, 0.9081], ["O", 0.3269, 0.67, 0.9665], ["Sc", 0.407, 0.8292, 0.7613], ["Nd", 0.5729, 0.4004, 0.8437], ["O", 0.6787, 0.3251, 0.6176], ["Sc", 0.7431, 0.8585, 0.7641], ["Sc", 0.8027, 0.4162, 0.7059], ["Nd", 0.7667, 0.2328, 0.8005], ["O", 0.0063, 0.0151, 0.9655], ["O", 0.5415, 0.7697, 0.7831], ["O", 0.4038, 0.2926, 0.9021], ["O", 0.0352, 0.1909, 0.6698], ["O", 0.3393, 0.3831, 0.6727], ["O", 0.8425, 0.7639, 0.6748], ["O", 0.0019, 0.5113, 0.6159], ["O", 0.5792, 0.3241, 0.7961], ["Nd", 0.8311, 0.7881, 0.8871], ["O", 0.1711, 0.546, 0.8542], ["Sc", 0.1665, 0.3844, 0.6941], ["O", 0.3427, 0.184, 0.9647], ["O", 0.0377, 0.8793, 0.9146], ["O", 0.6253, 0.4408, 0.6948], ["Sc", 0.986, 0.686, 0.9382], ["Nd", 0.9197, 0.3203, 0.6491], ["O", 0.7161, 0.2936, 0.8496], ["Nd", 0.8255, 0.9245, 0.6422], ["O", 0.4568, 0.905, 0.8465], ["Sc", 0.3552, 0.7312, 0.6986], ["O", 0.007, 0.5139, 0.965], ["O", 0.1509, 0.3727, 0.7751], ["O", 0.4475, 0.0056, 0.7813], ["O", 0.1509, 0.3368, 0.9648], ["Nd", 0.5071, 0.8145, 0.9321], ["Sc", 0.3819, 0.5547, 0.6422], ["Nd", 0.6643, 0.0711, 0.8736], ["Nd", 0.5185, 0.7281, 0.8327], ["O", 0.1806, 0.8395, 0.6166], ["O", 0.6427, 0.8122, 0.6143], ["O", 0.7126, 0.5999, 0.8176], ["O", 0.2672, 0.8215, 0.6726], ["O", 0.1101, 0.6259, 0.9152], ["O", 0.709, 0.2212, 0.6816], ["O", 0.9783, 0.3574, 0.7108], ["Sc", 0.4148, 0.2936, 0.7006], ["O", 0.3046, 0.5392, 0.7242], ["O", 0.3892, 0.5618, 0.9209], ["Nd", 0.0525, 0.7894, 0.6976], ["O", 0.6534, 0.333, 0.9643], ["O", 0.4998, 0.7108, 0.6713], ["O", 0.2547, 0.0955, 0.8032], ["Nd", 0.4015, 0.4975, 0.7692], ["Sc", 0.1762, 0.5094, 0.94], ["Nd", 0.0822, 0.5273, 0.7499], ["Sc", 0.6642, 0.1789, 0.9415], ["O", 0.7703, 0.8851, 0.843], ["O", 0.8433, 0.7078, 0.6148], ["O", 0.19, 0.3466, 0.6181], ["O", 0.8109, 0.9158, 0.7241], ["Sc", 0.1363, 0.4734, 0.8149], ["O", 0.8021, 0.2412, 0.9091], ["O", 0.5661, 0.5907, 0.8714], ["Nd", 0.7264, 0.5252, 0.6447], ["O", 0.5111, 0.5064, 0.6174], ["O", 0.1623, 0.8378, 0.9644], ["O", 0.8166, 0.0783, 0.7719], ["O", 0.32, 0.6645, 0.6157], ["O", 0.3415, 0.1675, 0.6179], ["Nd", 0.253, 0.8715, 0.8227], ["O", 0.8325, 0.1445, 0.6164], ["O", 0.7466, 0.3122, 0.7458], ["O", 0.9476, 0.4743, 0.7947], ["Nd", 0.2812, 0.0285, 0.9282], ["O", 0.8198, 0.6548, 0.9649], ["Sc", 0.4125, 0.1692, 0.7756], ["Nd", 0.9575, 0.1309, 0.9313], ["O", 0.3779, 0.2788, 0.7429], ["O", 0.941, 0.5612, 0.6718], ["Nd", 0.9586, 0.4627, 0.8829], ["O", 0.0347, 0.0277, 0.6168], ["Nd", 0.5633, 0.4664, 0.9325], ["Sc", 0.1994, 0.1942, 0.6446], ["O", 0.5112, 0.9919, 0.6141], ["O", 0.2913, 0.1157, 0.6783], ["Nd", 0.7713, 0.5315, 0.7717], ["O", 0.7427, 0.9371, 0.9055], ["O", 0.9824, 0.2578, 0.8238], ["O", 0.8165, 0.1625, 0.9657], ["O", 0.3559, 0.4762, 0.8207], ["Nd", 0.3006, 0.4326, 0.8795], ["Nd", 0.7638, 0.1095, 0.7219], ["Nd", 0.0543, 0.1405, 0.7929], ["O", 0.198, 0.5346, 0.6667], ["Nd", 0.6468, 0.6903, 0.7045], ["O", 0.917, 0.6078, 0.7297], ["Nd", 0.4432, 0.0594, 0.6501], ["Sc", 0.8726, 0.7988, 0.8225], ["O", 0.6463, 0.6343, 0.7521], ["O", 0.5032, 0.0026, 0.9654], ["O", 0.0965, 0.3578, 0.9066], ["O", 0.0302, 0.8111, 0.8455], ["O", 0.253, 0.6849, 0.7921], ["O", 0.2346, 0.7601, 0.7313]]}, "structure_after_r2scan": {"lattice_angstrom": [[9.228, 5.328, 0.0], [-9.228, 5.328, 0.0], [0.0, 0.0, 47.163]], "sites_fractional": [["Si", 0.9973, 0.4968, 0.5803], ["Si", 0.1709, 0.8357, 0.5815], ["Si", 0.0052, 0.0018, 0.5815], ["Si", 0.17, 0.3342, 0.5822], ["Si", 0.3318, 0.6666, 0.5809], ["Si", 0.3351, 0.1657, 0.5827], ["Si", 0.5005, 0.5007, 0.5822], ["Si", 0.6632, 0.8285, 0.581], ["Si", 0.5045, 1.0, 0.5812], ["Si", 0.6712, 0.3314, 0.5824], ["Si", 0.837, 0.6709, 0.5811], ["Si", 0.8327, 0.1589, 0.5812], ["C", 0.1655, 0.6658, 0.5679], ["C", 0.3364, 0.0014, 0.5683], ["C", 0.1702, 0.1685, 0.5685], ["C", 0.3345, 0.5006, 0.5684], ["C", 0.4986, 0.8314, 0.5677], ["C", 0.5023, 0.333, 0.5698], ["C", 0.6665, 0.6642, 0.5678], ["C", 0.8346, 0.9951, 0.5679], ["C", 0.6701, 0.1666, 0.5678], ["C", 0.8334, 0.5005, 0.5679], ["C", 0.0047, 0.836, 0.5682], ["C", 0.001, 0.3305, 0.5687], ["Si", 0.1664, 0.6668, 0.5278], ["Si", 0.3337, 0.0005, 0.5281], ["Si", 0.1673, 0.167, 0.5281], ["Si", 0.3337, 0.5001, 0.528], ["Si", 0.4995, 0.8327, 0.5278], ["Si", 0.5005, 0.3332, 0.5286], ["Si", 0.6663, 0.6658, 0.5279], ["Si", 0.8335, 0.9988, 0.5279], ["Si", 0.6673, 0.1669, 0.5279], ["Si", 0.8328, 0.4999, 0.5279], ["Si", 0.0009, 0.834, 0.5279], ["Si", 0.0002, 0.3325, 0.5281], ["C", 0.1667, 0.5, 0.5144], ["C", 0.3333, 0.8333, 0.5144], ["C", 0.1667, 1.0, 0.5144], ["C", 0.3333, 0.3333, 0.5144], ["C", 0.5, 0.6667, 0.5144], ["C", 0.5, 0.1667, 0.5144], ["C", 0.6667, 0.5, 0.5144], ["C", 0.8333, 0.8333, 0.5144], ["C", 0.6667, 1.0, 0.5144], ["C", 0.8333, 0.3333, 0.5144], ["C", 0.0, 0.6667, 0.5144], ["C", 0.0, 0.1667, 0.5144], ["Si", 0.1667, 0.5, 0.4743], ["Si", 0.3333, 0.8333, 0.4743], ["Si", 0.1667, 1.0, 0.4743], ["Si", 0.3333, 0.3333, 0.4743], ["Si", 0.5, 0.6667, 0.4743], ["Si", 0.5, 0.1667, 0.4743], ["Si", 0.6667, 0.5, 0.4743], ["Si", 0.8333, 0.8333, 0.4743], ["Si", 0.6667, 1.0, 0.4743], ["Si", 0.8333, 0.3333, 0.4743], ["Si", 0.0, 0.6667, 0.4743], ["Si", 0.0, 0.1667, 0.4743], ["C", 0.1667, 0.6667, 0.4609], ["C", 0.3333, 0.0, 0.4609], ["C", 0.1667, 0.1667, 0.4609], ["C", 0.3333, 0.5, 0.4609], ["C", 0.5, 0.8333, 0.4609], ["C", 0.5, 0.3333, 0.4609], ["C", 0.6667, 0.6667, 0.4609], ["C", 0.8333, 0.0, 0.4609], ["C", 0.6667, 0.1667, 0.4609], ["C", 0.8333, 0.5, 0.4609], ["C", 0.0, 0.8333, 0.4609], ["C", 0.0, 0.3333, 0.4609], ["Si", 0.1667, 0.6667, 0.4209], ["Si", 0.3333, 0.0, 0.4209], ["Si", 0.1667, 0.1667, 0.4209], ["Si", 0.3333, 0.5, 0.4209], ["Si", 0.5, 0.8333, 0.4209], ["Si", 0.5, 0.3333, 0.4209], ["Si", 0.6667, 0.6667, 0.4209], ["Si", 0.8333, 0.0, 0.4209], ["Si", 0.6667, 0.1667, 0.4209], ["Si", 0.8333, 0.5, 0.4209], ["Si", 0.0, 0.8333, 0.4209], ["Si", 0.0, 0.3333, 0.4209], ["C", 1.0, 0.5, 0.4077], ["C", 0.1667, 0.8333, 0.4077], ["C", 0.0, 0.0, 0.4077], ["C", 0.1667, 0.3333, 0.4077], ["C", 0.3333, 0.6667, 0.4077], ["C", 0.3333, 0.1667, 0.4077], ["C", 0.5, 0.5, 0.4077], ["C", 0.6667, 0.8333, 0.4077], ["C", 0.5, 1.0, 0.4077], ["C", 0.6667, 0.3333, 0.4077], ["C", 0.8333, 0.6667, 0.4077], ["C", 0.8333, 0.1667, 0.4077], ["Si", 1.0, 0.5, 0.3675], ["Si", 0.1667, 0.8333, 0.3675], ["Si", 0.0, 0.0, 0.3675], ["Si", 0.1667, 0.3333, 0.3675], ["Si", 0.3333, 0.6667, 0.3675], ["Si", 0.3333, 0.1667, 0.3675], ["Si", 0.5, 0.5, 0.3675], ["Si", 0.6667, 0.8333, 0.3675], ["Si", 0.5, 1.0, 0.3675], ["Si", 0.6667, 0.3333, 0.3675], ["Si", 0.8333, 0.6667, 0.3675], ["Si", 0.8333, 0.1667, 0.3675], ["C", 0.1667, 0.6667, 0.3541], ["C", 0.3333, 0.0, 0.3541], ["C", 0.1667, 0.1667, 0.3541], ["C", 0.3333, 0.5, 0.3541], ["C", 0.5, 0.8333, 0.3541], ["C", 0.5, 0.3333, 0.3541], ["C", 0.6667, 0.6667, 0.3541], ["C", 0.8333, 0.0, 0.3541], ["C", 0.6667, 0.1667, 0.3541], ["C", 0.8333, 0.5, 0.3541], ["C", 0.0, 0.8333, 0.3541], ["C", 0.0, 0.3333, 0.3541], ["H", 0.1667, 0.6667, 0.3315], ["H", 0.3333, 0.0, 0.3315], ["H", 0.1667, 0.1667, 0.3315], ["H", 0.3333, 0.5, 0.3315], ["H", 0.5, 0.8333, 0.3315], ["H", 0.5, 0.3333, 0.3315], ["H", 0.6667, 0.6667, 0.3315], ["H", 0.8333, 0.0, 0.3315], ["H", 0.6667, 0.1667, 0.3315], ["H", 0.8333, 0.5, 0.3315], ["H", 0.0, 0.8333, 0.3315], ["H", 0.0, 0.3333, 0.3315], ["Si", 0.0009, 0.5024, 0.9985], ["Si", 0.1656, 0.8343, 0.9999], ["Si", 0.9998, 0.0023, 0.9985], ["Si", 0.1616, 0.331, 0.9987], ["Si", 0.3347, 0.6728, 0.0], ["Si", 0.3305, 0.1689, 0.9984], ["Si", 0.4986, 0.5018, 0.0077], ["Si", 0.6669, 0.8351, 0.9994], ["Si", 0.4985, 0.0012, 0.9996], ["Si", 0.667, 0.3377, 0.9982], ["Si", 0.8333, 0.6667, 0.9983], ["Si", 0.83, 0.1658, 0.9999], ["C", 0.1667, 0.668, 0.0133], ["C", 0.3325, 0.0026, 0.0126], ["C", 0.1665, 0.1688, 0.0128], ["C", 0.3302, 0.5009, 0.0127], ["C", 0.501, 0.8361, 0.0133], ["C", 0.4994, 0.3343, 0.0127], ["C", 0.6675, 0.6682, 0.0131], ["C", 0.8325, 0.0008, 0.013], ["C", 0.6647, 0.1696, 0.0125], ["C", 0.8332, 0.5009, 0.0123], ["C", 0.9982, 0.8341, 0.0125], ["C", 0.9977, 0.3338, 0.0125], ["Si", 0.1664, 0.6671, 0.0531], ["Si", 0.3326, 0.0001, 0.0528], ["Si", 0.166, 0.1664, 0.0528], ["Si", 0.3319, 0.4997, 0.0539], ["Si", 0.5002, 0.8345, 0.0532], ["Si", 0.5, 0.3326, 0.0538], ["Si", 0.6678, 0.6675, 0.054], ["Si", 0.8333, 0.0005, 0.0529], ["Si", 0.6667, 0.1674, 0.0529], ["Si", 0.8339, 0.4999, 0.0526], ["Si", 0.9998, 0.8333, 0.0527], ["Si", 0.9991, 0.3329, 0.0528], ["C", 0.1667, 0.5, 0.0666], ["C", 0.3333, 0.8333, 0.0666], ["C", 0.1667, 1.0, 0.0666], ["C", 0.3333, 0.3333, 0.0666], ["C", 0.5, 0.6667, 0.0666], ["C", 0.5, 0.1667, 0.0666], ["C", 0.6667, 0.5, 0.0666], ["C", 0.8333, 0.8333, 0.0666], ["C", 0.6667, 1.0, 0.0666], ["C", 0.8333, 0.3333, 0.0666], ["C", 0.0, 0.6667, 0.0666], ["C", 0.0, 0.1667, 0.0666], ["Si", 0.1667, 0.5, 0.1068], ["Si", 0.3333, 0.8333, 0.1068], ["Si", 0.1667, 1.0, 0.1068], ["Si", 0.3333, 0.3333, 0.1068], ["Si", 0.5, 0.6667, 0.1068], ["Si", 0.5, 0.1667, 0.1068], ["Si", 0.6667, 0.5, 0.1068], ["Si", 0.8333, 0.8333, 0.1068], ["Si", 0.6667, 1.0, 0.1068], ["Si", 0.8333, 0.3333, 0.1068], ["Si", 0.0, 0.6667, 0.1068], ["Si", 0.0, 0.1667, 0.1068], ["C", 0.1667, 0.6667, 0.1201], ["C", 0.3333, 0.0, 0.1201], ["C", 0.1667, 0.1667, 0.1201], ["C", 0.3333, 0.5, 0.1201], ["C", 0.5, 0.8333, 0.1201], ["C", 0.5, 0.3333, 0.1201], ["C", 0.6667, 0.6667, 0.1201], ["C", 0.8333, 0.0, 0.1201], ["C", 0.6667, 0.1667, 0.1201], ["C", 0.8333, 0.5, 0.1201], ["C", 0.0, 0.8333, 0.1201], ["C", 0.0, 0.3333, 0.1201], ["Si", 0.1667, 0.6667, 0.1602], ["Si", 0.3333, 0.0, 0.1602], ["Si", 0.1667, 0.1667, 0.1602], ["Si", 0.3333, 0.5, 0.1602], ["Si", 0.5, 0.8333, 0.1602], ["Si", 0.5, 0.3333, 0.1602], ["Si", 0.6667, 0.6667, 0.1602], ["Si", 0.8333, 0.0, 0.1602], ["Si", 0.6667, 0.1667, 0.1602], ["Si", 0.8333, 0.5, 0.1602], ["Si", 0.0, 0.8333, 0.1602], ["Si", 0.0, 0.3333, 0.1602], ["C", 1.0, 0.5, 0.1734], ["C", 0.1667, 0.8333, 0.1734], ["C", 0.0, 0.0, 0.1734], ["C", 0.1667, 0.3333, 0.1734], ["C", 0.3333, 0.6667, 0.1734], ["C", 0.3333, 0.1667, 0.1734], ["C", 0.5, 0.5, 0.1734], ["C", 0.6667, 0.8333, 0.1734], ["C", 0.5, 1.0, 0.1734], ["C", 0.6667, 0.3333, 0.1734], ["C", 0.8333, 0.6667, 0.1734], ["C", 0.8333, 0.1667, 0.1734], ["Si", 1.0, 0.5, 0.2135], ["Si", 0.1667, 0.8333, 0.2135], ["Si", 0.0, 0.0, 0.2135], ["Si", 0.1667, 0.3333, 0.2135], ["Si", 0.3333, 0.6667, 0.2135], ["Si", 0.3333, 0.1667, 0.2135], ["Si", 0.5, 0.5, 0.2135], ["Si", 0.6667, 0.8333, 0.2135], ["Si", 0.5, 1.0, 0.2135], ["Si", 0.6667, 0.3333, 0.2135], ["Si", 0.8333, 0.6667, 0.2135], ["Si", 0.8333, 0.1667, 0.2135], ["C", 0.1667, 0.6667, 0.2269], ["C", 0.3333, 0.0, 0.2269], ["C", 0.1667, 0.1667, 0.2269], ["C", 0.3333, 0.5, 0.2269], ["C", 0.5, 0.8333, 0.2269], ["C", 0.5, 0.3333, 0.2269], ["C", 0.6667, 0.6667, 0.2269], ["C", 0.8333, 0.0, 0.2269], ["C", 0.6667, 0.1667, 0.2269], ["C", 0.8333, 0.5, 0.2269], ["C", 0.0, 0.8333, 0.2269], ["C", 0.0, 0.3333, 0.2269], ["H", 0.1667, 0.6667, 0.2496], ["H", 0.3333, 0.0, 0.2496], ["H", 0.1667, 0.1667, 0.2496], ["H", 0.3333, 0.5, 0.2496], ["H", 0.5, 0.8333, 0.2496], ["H", 0.5, 0.3333, 0.2496], ["H", 0.6667, 0.6667, 0.2496], ["H", 0.8333, 0.0, 0.2496], ["H", 0.6667, 0.1667, 0.2496], ["H", 0.8333, 0.5, 0.2496], ["H", 0.0, 0.8333, 0.2496], ["H", 0.0, 0.3333, 0.2496], ["O", 0.8567, 0.8415, 0.7778], ["Sc", 0.1434, 0.6552, 0.6376], ["O", 0.6653, 0.8237, 0.9654], ["O", 0.5153, 0.0312, 0.9111], ["O", 0.4642, 0.8459, 0.7275], ["O", 0.8351, 0.5834, 0.9051], ["O", 0.34, 0.6746, 0.9655], ["Sc", 0.3432, 0.795, 0.7638], ["Nd", 0.5597, 0.3954, 0.8434], ["O", 0.6853, 0.3351, 0.6175], ["Sc", 0.6777, 0.8208, 0.7612], ["Sc", 0.7402, 0.3719, 0.7053], ["Nd", 0.6665, 0.1796, 0.798], ["O", 0.0043, 0.0144, 0.9646], ["O", 0.4797, 0.7323, 0.7851], ["O", 0.4309, 0.3398, 0.8881], ["O", 0.9961, 0.1702, 0.6674], ["O", 0.296, 0.3599, 0.6747], ["O", 0.8032, 0.7396, 0.675], ["O", 0.9918, 0.493, 0.6153], ["O", 0.5054, 0.2909, 0.7965], ["Nd", 0.8811, 0.8073, 0.8814], ["O", 0.1374, 0.5324, 0.8497], ["Sc", 0.1124, 0.351, 0.6941], ["O", 0.3402, 0.1792, 0.9641], ["O", 0.0658, 0.8832, 0.9136], ["O", 0.5772, 0.415, 0.6943], ["Sc", 0.9949, 0.6901, 0.9383], ["Nd", 0.8694, 0.3019, 0.6486], ["O", 0.6392, 0.2334, 0.8458], ["Nd", 0.8249, 0.9299, 0.645], ["O", 0.4811, 0.8499, 0.8508], ["Sc", 0.3029, 0.6973, 0.7012], ["O", 0.0137, 0.515, 0.9639], ["O", 0.0927, 0.3366, 0.7836], ["O", 0.3816, 0.9663, 0.7874], ["O", 0.1564, 0.34, 0.9642], ["Nd", 0.5268, 0.8248, 0.9319], ["Sc", 0.3436, 0.524, 0.643], ["Nd", 0.6715, 0.0725, 0.8727], ["Nd", 0.5858, 0.7269, 0.8307], ["O", 0.1826, 0.8363, 0.6167], ["O", 0.6529, 0.818, 0.6152], ["O", 0.7247, 0.5952, 0.8147], ["O", 0.2171, 0.7867, 0.6735], ["O", 0.1322, 0.6364, 0.915], ["O", 0.657, 0.1816, 0.6809], ["O", 0.9214, 0.3163, 0.7124], ["Sc", 0.3681, 0.265, 0.7027], ["O", 0.2398, 0.5025, 0.727], ["O", 0.4119, 0.583, 0.9177], ["Nd", 0.9964, 0.7303, 0.6978], ["O", 0.6564, 0.3358, 0.9631], ["O", 0.446, 0.677, 0.6743], ["O", 0.1522, 0.0523, 0.8008], ["Nd", 0.3421, 0.4688, 0.7748], ["Sc", 0.1895, 0.5147, 0.94], ["Nd", 0.0245, 0.4866, 0.75], ["Sc", 0.669, 0.1833, 0.9413], ["O", 0.8431, 0.8912, 0.8357], ["O", 0.8423, 0.685, 0.6155], ["O", 0.1855, 0.3399, 0.6176], ["O", 0.7398, 0.8824, 0.7214], ["Sc", 0.0233, 0.4187, 0.8143], ["O", 0.8045, 0.2482, 0.9081], ["O", 0.6265, 0.6248, 0.8738], ["Nd", 0.6905, 0.5156, 0.6442], ["O", 0.4938, 0.5032, 0.6179], ["O", 0.1656, 0.8326, 0.9651], ["O", 0.7384, 0.0355, 0.7722], ["O", 0.3115, 0.6558, 0.6163], ["O", 0.3268, 0.1592, 0.6182], ["Nd", 0.2509, 0.781, 0.8309], ["O", 0.8321, 0.1411, 0.6156], ["O", 0.6596, 0.2577, 0.7449], ["O", 0.8643, 0.4208, 0.791], ["Nd", 0.2943, 0.0087, 0.9325], ["O", 0.8275, 0.6592, 0.9639], ["Sc", 0.3259, 0.1246, 0.7789], ["Nd", 0.9628, 0.1373, 0.9311], ["O", 0.3242, 0.2508, 0.7452], ["O", 0.8769, 0.5134, 0.673], ["Nd", 0.9651, 0.469, 0.8867], ["O", 0.0203, 0.0146, 0.617], ["Nd", 0.5907, 0.5032, 0.9187], ["Sc", 0.176, 0.1803, 0.6443], ["O", 0.5118, 0.0017, 0.6152], ["O", 0.2562, 0.0975, 0.6776], ["Nd", 0.6923, 0.4811, 0.7688], ["O", 0.7769, 0.951, 0.9022], ["O", 0.8808, 0.2143, 0.8279], ["O", 0.8175, 0.1608, 0.9647], ["O", 0.3986, 0.4821, 0.8271], ["Nd", 0.3073, 0.4676, 0.8761], ["Nd", 0.6922, 0.072, 0.7219], ["Nd", 0.9563, 0.0878, 0.7978], ["O", 0.1465, 0.502, 0.6663], ["Nd", 0.6008, 0.6547, 0.7031], ["O", 0.8574, 0.557, 0.7312], ["Nd", 0.38, 0.0128, 0.6484], ["Sc", 0.9149, 0.7805, 0.8135], ["O", 0.5743, 0.595, 0.7507], ["O", 0.5008, 0.0014, 0.9646], ["O", 0.1082, 0.3636, 0.9053], ["O", 0.035, 0.7632, 0.8449], ["O", 0.1825, 0.6349, 0.7907], ["O", 0.1697, 0.7197, 0.7321]]}, "definitions": "The barrier for holes is the channel's valence edge less the insulator's, and that for electrons is the insulator's conduction edge less the channel's. By our own rule, the glass's valence edge passes over one filled level for every 20 anions, which in oxides usually puts it 0.2 to 0.7 eV under the highest, and with nitrogen can put it further. Its conduction edge passes over up to as many empty levels that are spread over fewer than ten atoms.", "run_times": ["r²SCAN and HSE06 on the channel's crystal in our DFT code (8 atoms): 8 s on 16 vCPUs (Intel Xeon).", "melt, quench and vibrations of the glass with PET-MAD, 6 runs (100 atoms): 854 to 1,808 s each on 4 vCPUs (AMD EPYC, Intel Xeon).", "r²SCAN relaxation of the glass in our DFT code, 6 runs (100 atoms): 264 to 701 s each on 16 vCPUs (AMD EPYC, Intel Xeon).", "levels of the glass in our DFT code, once with HSE06 and twice with dielectric-dependent PBE0, 6 runs (100 atoms): 231 to 474 s each on 16 vCPUs (AMD EPYC, Intel Xeon).", "melt and quench of the insulator on the channel with PET-MAD, 10 runs (275 atoms): 754 to 4,986 s each on 16 vCPUs (AMD EPYC, Intel Xeon).", "r²SCAN relaxation of the stack in our DFT code, 10 runs (371 atoms): 276 to 831 s each on 16 vCPUs (AMD EPYC, Intel Xeon)."]}